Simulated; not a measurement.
{"material": "amorphous B₀.₅Si₀.₅O₀.₃₉N₀.₉₁ on InGaAs₂", "family": "amorphous insulators on silicon, germanium and other cubic channels", "design": {"channel": "InGaAs2", "host": "Si", "guest": "B", "share": 0.5, "nitrogen": 0.7}, "what": "band alignment of amorphous B₀.₅Si₀.₅O₀.₃₉N₀.₉₁ and InGaAs₂(001), as the mean of 10 stacks", "method": "A stack is periodic, with two abrupt interfaces on InGaAs₂(001), and has no native oxide, interlayer, hydrogen or fixed charge. Both of the channel's faces end in Ga and In. The insulator has just enough extra anions to take the electrons of the faces' cut bonds. The channel is an unstrained, ordered cell of eight atoms, and not a random alloy. The insulator was melted and quenched between the faces by the learned potential PET-MAD, with every mass set to 25 u, under restraints that keep the channel whole, its back bonds free of anions, the anions apart and the film unpolarised. Then r²SCAN relaxed it for up to about eight steps at one k-point, with the channel's inner planes held, and lined up the two sides by the potentials at their atoms. The insulator's edges are medians over 4 cells of the glass alone, which PET-MAD quenched and r²SCAN relaxed. They are from PBE0 with 1/ε∞ of exact exchange, in one snapshot of PET-MAD's zero-point and 300 K vibrations. The channel's edges are HSE06's at r²SCAN's lattice, with the valence edge raised as spin–orbit coupling raises r²SCAN's. The code is our DFT code, but for the channel's lattice and spin–orbit shift and the glass's ε∞, which are VASP's. The optical permittivity is from r²SCAN in VASP.", "check_against_measurements": {"summary": "This method failed its check, against internal photoemission from one group on 12 channels and photoemission from seven groups on silicon. Between channels, a change in the insulator's conduction edge over the channel's valence edge was 0.68 eV off (root mean square), where 0.5 was allowed and predicting no change gives 0.70. A change of insulator was 0.69 eV off for electrons, against 0.64, and 0.87 for holes, against 0.92. Without silica, both were about twice as far off as predicting no change. Against internal photoemission, the conduction edges of insulators other than silica lay 0.5 eV too low on silicon, on average, and 0.5 eV too high on germanium. Barriers for holes were 0.7 eV too high on average, and Al₂O₃'s and HfO₂'s on silicon 0.9 to 2.3 eV too high. Nine of the alloy channels weren't compared, SiGe among them. The channel's gap, which the barrier for electrons subtracts, is unchecked, as are the density, the permittivity and the bonds.", "properties": {}}, "caveats": ["The potential feels no long-range field, and it sets where the ions near the interface end up, and so the interface's dipole. Melting eight pairs again in r²SCAN moved their mean barriers by up to 0.7 eV, and the standard errors leave that out.", "A stack has a gap if r²SCAN gives it over 0.3 eV at its one k-point. The others are averaged in, and the mean is unsound if they are the majority.", "By our own rule, a cell is partly crystallised if its cations' strongest Bragg peak is over half a perfect crystal's. Glassy ones have 0.15 to 0.4 of it, and some lie between.", "The hybrid's gaps of these glasses can miss those of real films by about 2 eV either way. Silica's is 9.9 eV against a measured 8.9 (Afanas'ev and Stesmans, 2000)."], "percent_of_stacks_with_a_gap": 20.0, "channel_gap_ev": 0.52, "values": {"electron_barrier_ev": null, "hole_barrier_ev": null, "insulator_gap_ev": 6.22, "density_g_cm3": 2.264, "optical_permittivity": 2.944}, "standard_errors_of_sampling": {"electron_barrier_ev": 0.27, "hole_barrier_ev": 0.156, "insulator_gap_ev": 0.266, "density_g_cm3": 0.065, "optical_permittivity": 0.04}, "standard_deviation_between_stacks_ev": 0.397, "with_the_glass_edges_from": {"r2scan": {"electron_barrier_ev": null, "hole_barrier_ev": null}, "hse06": {"electron_barrier_ev": null, "hole_barrier_ev": null}, "dielectric_dependent_pbe0_at_rest": {"electron_barrier_ev": null, "hole_barrier_ev": null}}, "partly_crystallised_but_counted_with_the_rest": {"stacks": "0 of 10", "cells_of_the_glass": "0 of 4"}, "definitions": "The barrier for holes is the channel's valence edge less the insulator's, and that for electrons is the insulator's conduction edge less the channel's. By our own rule, the glass's valence edge passes over one filled level for every 20 anions, which in oxides usually puts it 0.2 to 0.7 eV under the highest, and with nitrogen can put it further. Its conduction edge passes over up to as many empty levels that are spread over fewer than ten atoms.", "notes_on_the_results": {"why_null": "Most of this design's stacks have no gap, so charge can cross their interfaces and pin the line-up. The mean barriers are left null, as are those of each stack with no gap."}, "run_times": ["r²SCAN and HSE06 on the channel's crystal in our DFT code (8 atoms): 279 s on 16 vCPUs (AMD EPYC).", "melt, quench and vibrations of the glass with PET-MAD, 6 runs (138 atoms): 3,521 to 3,657 s each on 4 vCPUs (AMD EPYC).", "r²SCAN relaxation of the glass in our DFT code, with no result, 2 runs: 239 to 408 s each on 16 vCPUs (AMD EPYC, Intel Xeon).", "r²SCAN relaxation of the glass in our DFT code, 4 runs (138 atoms): 131 to 384 s each on 16 vCPUs (AMD EPYC, Intel Xeon).", "levels of the glass in our DFT code, once with HSE06 and twice with dielectric-dependent PBE0, 4 runs (138 atoms): 196 to 480 s each on 16 vCPUs (AMD EPYC, Intel Xeon).", "melt and quench of the insulator on the channel with PET-MAD, 10 runs (290 atoms): 763 to 4,277 s each on 16 vCPUs (AMD EPYC, Intel Xeon).", "r²SCAN relaxation of the stack in our DFT code, 10 runs (290 atoms): 291 to 980 s each on 16 vCPUs (AMD EPYC, Intel Xeon)."]}